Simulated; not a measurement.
{"material": "amorphous As₃₀Si₂₄Te₂₆Se₂₀", "nominal_atomic_percent": {"As": 30.0, "Se": 20.0, "Si": 24.0, "Te": 26.0}, "how_its_cells_were_made": "A learned potential (a NEP) cooled 6 melts of about 100 atoms (starting temperature 1200 K) at 0.7 K/ps, under 0.3 GPa, and another, PET-MAD, annealed them. VASP, in r²SCAN+rVV10 without spin, then relaxed each glass's atoms and volume at 0 K. The melts were cooled under a load, which was chosen to bring six trial glasses near their measured densities. So fast a quench leaves more disorder than a real glass has, and the composition may really crystallise or unmix.", "cell": "Number 4 of 6. One cell's values scatter about the glass's.", "atoms_in_the_cell": {"As": 30, "Se": 20, "Si": 24, "Te": 26}, "structure": {"method": "A learned potential's quench, last relaxed in r²SCAN+rVV10 by our DFT code.", "cubic_cell_side_angstrom": 14.687, "positions_angstrom": {"As": [[1.14, 4.71, 0.56], [5.16, 13.43, 5.61], [5.97, 2.07, 14.17], [0.36, 6.83, 5.08], [13.35, 3.94, 8.47], [4.75, 5.11, 7.83], [1.15, 5.42, 12.86], [8.48, 8.66, 14.48], [3.57, 2.46, 14.3], [3.31, 0.01, 13.95], [2.9, 11.21, 13.51], [8.58, 5.03, 14.62], [11.39, 6.96, 3.46], [1.68, 0.04, 11.01], [2.95, 1.83, 6.29], [0.68, 11.49, 12.4], [3.22, 8.75, 12.95], [12.34, 12.49, 10.39], [4.97, 1.13, 5.01], [13.71, 3.43, 0.87], [14.57, 9.43, 0.37], [9.4, 4.4, 12.34], [14.63, 13.88, 12.57], [10.88, 12.08, 6.73], [13.58, 5.65, 3.49], [3.69, 2.93, 11.87], [8.06, 9.67, 12.26], [7.15, 4.8, 11.36], [3.55, 5.44, 12.23], [13.11, 7.44, 0.01]], "Se": [[4.48, 8.61, 4.53], [6.83, 6.66, 2.8], [5.12, 9.75, 1.04], [11.29, 1.6, 10.57], [10.32, 2.71, 2.64], [10.0, 13.43, 2.64], [6.51, 5.93, 6.41], [13.29, 10.25, 2.34], [11.41, 13.26, 13.75], [4.73, 5.67, 14.34], [7.86, 10.24, 3.12], [3.66, 1.82, 8.57], [3.84, 4.87, 4.0], [14.37, 3.11, 6.42], [1.58, 8.2, 1.64], [7.78, 12.41, 14.61], [10.51, 9.29, 9.19], [9.03, 1.26, 13.98], [6.48, 8.03, 11.47], [1.44, 11.41, 10.11]], "Si": [[10.43, 9.87, 0.36], [10.09, 8.74, 11.41], [9.99, 12.28, 0.62], [14.28, 12.22, 9.03], [0.12, 1.43, 1.47], [7.32, 10.39, 0.88], [1.03, 4.98, 6.46], [8.78, 2.87, 0.95], [11.2, 0.75, 14.45], [3.26, 4.22, 6.12], [5.37, 6.48, 4.53], [6.5, 4.36, 13.65], [14.68, 6.55, 1.54], [6.06, 8.82, 2.91], [2.71, 13.86, 2.75], [11.89, 8.56, 1.72], [10.57, 11.6, 9.1], [11.2, 0.65, 2.08], [4.62, 9.35, 11.11], [1.02, 14.48, 14.62], [5.64, 2.91, 8.23], [12.21, 14.68, 9.46], [7.1, 11.87, 8.14], [13.27, 7.35, 6.55]], "Te": [[8.39, 12.36, 6.02], [4.95, 13.17, 8.21], [10.83, 6.32, 11.32], [4.87, 11.78, 11.84], [6.72, 9.38, 7.9], [0.72, 5.63, 8.93], [0.93, 12.56, 1.55], [7.15, 2.44, 10.2], [14.19, 11.06, 6.85], [4.71, 13.71, 1.25], [4.09, 9.11, 8.64], [0.89, 7.96, 12.19], [0.14, 0.06, 8.81], [2.22, 1.7, 2.87], [11.66, 8.81, 5.3], [6.54, 2.53, 1.99], [2.74, 12.68, 4.96], [11.61, 14.59, 7.0], [8.54, 12.74, 10.04], [12.77, 2.36, 13.26], [11.66, 5.63, 7.41], [1.14, 2.57, 11.43], [7.01, 1.91, 6.38], [13.36, 0.49, 3.32], [14.59, 8.57, 8.34], [11.74, 10.04, 12.85]]}}, "density": {"method": "The volume that VASP's r²SCAN+rVV10 gave after the learned potential's quench.", "known_error": "It was about 4% under the measured density in 32 chalcogenide glasses and films.", "g_per_cm3": 4.1}, "thermal_conductivity": {"method": "Calculated by the harmonic theory of Allen and Feldman, in r²SCAN+rVV10 without spin, by our plane-wave PAW DFT code. That relaxed the cell's atoms again at its volume, to 0.003 eV/Å, and found its force constants by perturbation theory, at 300 eV and Γ. They were interpolated to 4×4×4 wavevectors, with the long-ranged forces of the Born charges. A mode's diffusivity sums its couplings to the others by the heat flux, and we gave that sum's delta function a Gaussian's standard deviation of 0.44 meV, which is four spacings of the lower half of the modes. The modes have Bose–Einstein statistics, and the structure is frozen at every temperature. Anharmonicity, the long free paths of sound waves, any electrons' heat and a film's interfaces are left out.", "known_error": "It usually reads low, and it failed its check on changes. For about 35 chalcogenide glasses and films at room temperature, it gave a median of about 0.75 of the measured value, and 0.6 to 1.15 for eight in ten. Most bulk selenides read about 0.7, as did Ge₂Sb₂Te₅, the best-measured film, while one laboratory's films and two Te-rich glasses mostly read high. It followed the changes among bulk Ge–Ga–Se glasses, but among like tellurides it did worse than assuming none. Other temperatures are unchecked, and many such glasses soften or crystallise below 600 K.", "at_300_k_w_per_m_k": 0.113, "along_x_y_and_z_at_300_k_w_per_m_k": [0.119, 0.124, 0.0955], "by_temperature_w_per_m_k": {"100 K": 0.102, "150 K": 0.108, "200 K": 0.11, "250 K": 0.112, "300 K": 0.113, "400 K": 0.114, "500 K": 0.115, "600 K": 0.115}}, "dielectric_response": {"method": "Perturbation theory in r²SCAN+rVV10 by our DFT code, on one shifted k-point, with the ions' part from the harmonic modes at Γ. One soft mode can dominate that part in a cell.", "known_error": "These weren't checked against measurements, and defect levels in a quenched cell's gap can inflate them. In 99 chalcogenide cells the electronic constant was a median 6% above that of a method in VASP, and the static one 9%.", "electronic_dielectric_constant": 7.67, "static_dielectric_constant": 9.66, "mean_born_charges_e": {"As": 0.16, "Se": -1.33, "Si": 1.74, "Te": -0.77}}, "run_times": ["r²SCAN+rVV10 relaxation, perturbation theory with a field and Allen–Feldman sums in our DFT code (100 atoms): 1,375 s on 16 vCPUs (AMD EPYC)."]}